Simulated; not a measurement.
{"formula": "MgVN2", "space_group": "P2/c", "property": "surface energy and band edges", "of": {"face": "(1 1 1)", "termination": "MgVN2, with MgVN2 at 2.11 Å beneath it as cut"}, "method": {"name": "r²SCAN on a slab", "program": "dft", "known_error": "Magnets with a gap are untested, and on ten faces of other crystals ionisation energies were on average 0.8 eV too low in r²SCAN and 0.4 eV off in HSE06, and up to 1.7 and 1.1 too low."}, "notes": ["The moments are sizes, for each element's outermost atoms, however deep those lie. Each is within a sphere whose radius is about 0.4 of its atom's shortest bond, so a change in that bond at the face changes the value by that alone.", "The slab's atoms weren't shaken in DFT, so any distortion that orders the orbitals at the face may have been missed. In our tests with a U on six faces whose ions have a choice of orbitals, shaking lowered two surface energies, by 12 and 23%.", "The slab is bare and stoichiometric. A learned potential (PET-OMat) chose its cut and starting positions, from which r²SCAN relaxed it, with its middle held. A reconstruction may have been missed.", "The remaining notes are on the crystal's structure and ground state.", "r²SCAN can choose the wrong magnetic order, or give one to a crystal that really has none."], "caution": "Some of these results are doubtful; see the notes after them.", "values": {"surface_energy_J_per_m2": 1.08, "ionisation_energy_eV": 3.25, "electron_affinity_eV": 3.1, "gap_at_face_eV": 0.15, "tensile_surface_stress_averaged_over_directions_N_per_m": 3.9, "outer_atoms_move_out_from_slab_middle_A": {"V": {"least": -0.39, "greatest": -0.04}, "N": 0.02, "Mg": 0.03}, "moment_within_spheres_of_topmost_atoms_μB": {"V": 0.16}, "their_moment_within_spheres_in_the_crystal_μB": {"V": 0.71}}, "structure": {"cell": {"a": 5.277, "b": 2.952, "c": 5.102, "beta": 109.02}, "sites": [["Mg", "2e", 0, 0.2342, 0.25], ["V", "2f", 0.5, 0.6773, 0.25], ["N", "4g", 0.2683, 0.2615, 0.0075]], "relaxed_in": "r²SCAN", "starting_structure": "a calculated one from the Alexandria database", "slab": {"atoms": 128, "thickness_A": 16.9, "surface_cell": {"a": 8.45, "b": 8.44, "gamma": 88.5}}}, "ground_state": {"method": "r²SCAN", "program": "dft", "energy_above_hull_meV_per_atom": 28, "magnetic_order": "antiferromagnetic"}, "notes_on_the_results": {"notes": ["Relaxed in a learned potential, the crystal itself gains a little by distorting, which may have lowered this surface energy by up to 0.08 J/m².", "The slab was started in the crystal's magnetic order, and no other was tried, but the spins of some V atoms near a face turned over.", "A calculation of the band edges in HSE06 failed.", "The cut breaks 11.2 Mg–N (2.16 to 2.18 Å), 11.2 V–N (1.88 to 2.24 Å) and 2.8 V–V (2.76 Å) bonds per nm², besides 8.4 V–V (2.95 to 3.18 Å) contacts, for the two new faces together.", "The remaining notes are on the crystal's structure and ground state.", "The crystal's relaxation began in space group R-3m with 4 atoms in the primitive cell, and didn't keep that symmetry.", "The pattern of the opposed spins is in doubt, since the order that was lowest in rougher runs seems to lack a change of structure by which the ground state gained.", "Against the structure on which the magnetic orders were first compared, the lowest one's relaxation shifts atoms by up to 0.21 Å.", "Calculated moments can open a gap as narrow as this crystal's in one that is really a metal, as r²SCAN's do in TaSe₂, though a real gap may also be wider."]}, "run_times": {"this_property": ["The learned potential PET-OMat, first guess at the structure, which DFT may not use (16 atoms): 10 s on 4 vCPUs (AMD EPYC).", "The learned potential PET-OMat, screening and relaxations of candidate slabs, 4 runs: from 48 s (at most 96 atoms, 1 face) to 4.1 min (at most 96 atoms, 12 faces) on 16 vCPUs (AMD EPYC), summing to 7.1 min.", "r²SCAN relaxation in a fixed cell, 7 runs (spin-polarised, cell with vacuum): from 89 s (48 atoms, 42 k-points, 5 steps) to 6.3 min (112 atoms, 10 k-points, 7 steps) on 16 vCPUs, summing to 24 min.", "r²SCAN single point, 12 runs (spin-polarised): from 8 s (16 atoms, 256 k-points) to 7.3 min (80 atoms, 90 k-points, cell with vacuum) on 16 vCPUs, summing to 24 min.", "HSE06 single point with band energies, 2 runs (16 atoms, 48 k-points, bands at 7 k-points, spin-polarised): 23 to 45 s each on 16 vCPUs (AMD EPYC).", "PBEsol+U single point, 6 runs (16 atoms, 20 k-points, spin-polarised): 5 to 12 s each on 4 vCPUs (AMD EPYC), summing to 52 s.", "PBEsol+U search for the lowest filling of the orbitals (16 atoms, 20 k-points, spin-polarised, light settings): 2.5 min on 4 vCPUs (AMD EPYC).", "r²SCAN single point with band energies (16 atoms, 48 k-points, bands at 1 k-point, spin-polarised): 13 s on 4 vCPUs (Intel Xeon).", "r²SCAN single point with band energies, 3 runs (spin-polarised): from 9 s (16 atoms, 150 k-points, bands at 1 k-point) to 9.2 min (112 atoms, 18 k-points, bands at 22 k-points, cell with vacuum) on 16 vCPUs (Intel Xeon), summing to 16 min.", "HSE06 single point, 2 runs (spin-polarised, cell with vacuum): 11 min (48 atoms, 16 k-points) and 24 min (80 atoms, 8 k-points) on 16 vCPUs (Intel Xeon).", "HSE06 single point, unfinished (80 atoms, 4 k-points, spin-polarised, cell with vacuum): 5.0 h on 16 vCPUs (Intel Xeon).", "Together these used 109 vCPU-hours.", "These runs were for 3 cuts of its faces together."]}}